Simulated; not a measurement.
{"formula": "RbNaFe2I8", "space_group": "P-3", "property": "magnetic ordering temperature, exchange couplings and magnons", "method": {"name": "r²SCAN+U+rVV10 (U = 2.5 eV on Fe) fit to collinear orders' energies, with a classical Monte Carlo", "program": "The DFT code and UppASD 6.0.2", "known_error": "On oxides and fluorides with a U it was mostly too low, and came within a quarter of the measured ordering temperature for 7 of 9 in our first test but only 1 of 11 in a second, where it gave 0.1 to 2 times the measured one, and it was far too high for a ferromagnetic iodide."}, "notes": ["The couplings are from the energies of collinear orders, with the relaxed crystal held. 10 runs were made, in cells of up to 24 atoms. The k-meshes have 12 to 24 points. The order's distortion, which is averaged out of the structure, is left out of these runs too. It lowers the calculated order, so the model can understate that order's stability and its ordering temperature.", "The Curie–Weiss temperature is much rougher than an ordering temperature, and can have the wrong sign where couplings compete.", "A coupling's neighbours are the number of such pairs that an atom of its first site has, on average.", "With the same couplings, quantum spins S would have mean-field and Curie–Weiss temperatures (S + 1)/S times as large as these classical ones.", "With a U the couplings and magnons may still be too strong. Classical spins order too low, which can hide that in the temperature.", "The values leave out spin–orbit coupling.", "The remaining notes are on the crystal's structure and ground state.", "In our tests on five chlorides and bromides, the gap in r²SCAN with a U was up to 1.5 eV too narrow.", "With spin–orbit coupling a gap in r²SCAN+U+rVV10 is usually too narrow, so it needn't be nearer the real one than the gap without.", "r²SCAN+U+rVV10 can choose the wrong magnetic order, or give one to a crystal that really has none."], "caution": "Some of these results are doubtful; see the notes after them.", "values": {"neel_temperature_K": 7.9, "mean_field_temperature_K": 28, "curie_weiss_temperature_K": -85, "model_keeps_the_order": true, "magnon_bandwidth_meV": 5.0, "fastest_magnon_speed_km_per_s": 1.8, "mean_spins_with_what_they_induce_μB": {"Fe": 5.0}, "chief_couplings": [{"pair": "Fe–Fe", "distance_Å": 6.65, "neighbours": 3, "spins": "67% opposed", "J_meV": -2.78}, {"pair": "Fe–Fe", "distance_Å": 6.82, "neighbours": 3, "spins": "67% opposed", "J_meV": -0.7}, {"pair": "Fe–Fe", "distance_Å": 7.29, "neighbours": 6, "spins": "67% opposed", "J_meV": -1.93}]}, "structure": {"cell": {"a": 7.294, "c": 10.519}, "sites": [["Rb", "1a", 0, 0, 0], ["Na", "1b", 0, 0, 0.5], ["Fe", "2d", "1/3", "2/3", 0.2449], ["I", "2d", "1/3", "2/3", 0.0024], ["I", "6g", -0.0067, 0.3371, 0.3179]], "relaxed_in": "r²SCAN+U+rVV10 (U = 2.5 eV on Fe)", "starting_structure": "a calculated one from the Alexandria database"}, "ground_state": {"method": "r²SCAN+U+rVV10", "program": "dft", "energy_above_hull_meV_per_atom": 61, "magnetic_order": "antiferromagnetic"}, "notes_on_the_results": {"notes": ["They are fitted to E = −Σ J e·e over pairs of unit vectors, so a positive J favours parallel spins. There are 3 couplings, out to 7.3 Å, which take in those of longer bonds. The fit misses the energies by 0.44 meV per spin, where those energies span 15 meV per spin. So large a misfit could hide weak couplings that matter, so the results are rough.", "All of one atom's couplings add up to: Fe +7.34 meV. In such a sum each counts as positive where it favours this order. In the model, parallel spins lie 15 meV per spin above this order, with the structure held.", "Cooled in UppASD, the model ends in a spiral or canted state, 0.01 meV per spin below this order. That gain is only 0.2% of the cooled state's energy. In that state the Fe–Fe pairs at 7.29 Å that are parallel in this order have a mean cosine of +0.81, and the Fe–Fe pairs at 7.29 Å that are opposed in this order have a mean cosine of −0.95. That is so near to this order that it counts as the same.", "In one direction its order has next to no stiffness, since its layers or chains are hardly coupled or since couplings cancel, and a lone layer or chain of such spins never quite orders. So the Monte Carlo's figure is only an estimate: the temperature at which the order spreads across the finite sample that was simulated, or across one of its layers. Whether and where the real crystal orders would depend on its anisotropy and on quantum fluctuations, which are left out. Couplings that oppose this order cancel 50% of those that favour it. The Monte Carlo's figure is sensitive to errors in that share.", "The magnons are from linear spin-wave theory without anisotropy. The long waves' speed in the slowest direction couldn't be settled.", "The remaining notes are on the crystal's structure and ground state.", "In its magnetic order, a distortion shifts atoms by up to 0.01 Å, which is averaged out in the structure that is given.", "The ground state's band edges weren't searched for again with spin–orbit coupling, so its gap with that may be too wide."]}, "run_times": {"this_property": ["r²SCAN+U+rVV10 single point, 8 runs (24 atoms, 12 k-points, spin-polarised): 9 to 21 s each on 16 vCPUs, summing to 1.9 min.", "r²SCAN+U+rVV10 single point, 2 runs (12 atoms, 24 k-points, spin-polarised): 22 to 31 s each on 4 vCPUs (Intel Xeon).", "UppASD, classical Heisenberg Monte Carlo temperature scan with the model's ground state and spin waves (4 spins and 24 couplings per cell, supercells of some thousands of spins): 39 s on 16 vCPUs (AMD EPYC).", "Together these used 45 vCPU-minutes."]}}